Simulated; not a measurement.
{"formula": "CaY2ScCo", "space_group": "P4/mmm", "property": "plasma frequency and Fermi velocity", "method": {"name": "r²SCAN", "program": "The DFT code and BoltzTraP2 26.3.1", "known_error": "In our tests on 28 metals, its plasma frequencies missed the measured ones by 13% in the median and were mostly too high, most of all in the magnets Fe and FeSn, at 1.7 and 2.6 times the measured."}, "notes": ["BoltzTraP2 interpolated the bands from 322 irreducible k-points. The sums over the Fermi surface are at 300 K, without spin–orbit coupling, averaged over magnetic domains. The plasma frequency is Drude's, unscreened. All electrons are taken to have one mean free path λ, which isn't calculated. Correlations that make electrons heavier are left out.", "These are the figures of the magnetic order that is given, and can change much with that order.", "The remaining notes are on the crystal's structure and ground state.", "r²SCAN puts the magnetic metals Cr, Fe and Co too low in energy beside many of their compounds, so one that has been made can seem unstable, most of all where that element is among its competing phases.", "r²SCAN can give a metal moments that are too large, or that the real one lacks, and can choose the wrong order."], "values": {"plasma_frequency_eV": 2.12, "rms_fermi_velocity_1e5_m_per_s": 2.17, "resistivity_times_mean_free_path_1e-16_ohm_m2": 27.2, "lowest_plasma_frequency_eV": 2.02, "highest_plasma_frequency_eV": 2.31, "resistivity_times_mean_free_path_along_best_axis_1e-16_ohm_m2": 23.8, "resistivity_times_mean_free_path_along_worst_axis_1e-16_ohm_m2": 29.3}, "structure": {"cell": {"a": 5.389, "c": 4.925}, "sites": [["Ca", "1a", 0, 0, 0], ["Y", "2e", 0, 0.5, 0.5], ["Sc", "1c", 0.5, 0.5, 0], ["Co", "1d", 0.5, 0.5, 0.5]], "relaxed_in": "r²SCAN", "starting_structure": "a calculated one from the Alexandria database"}, "ground_state": {"method": "r²SCAN", "program": "dft", "energy_above_hull_meV_per_atom": 147, "magnetic_order": "antiferromagnetic"}, "notes_on_the_results": {"notes": ["The plasma frequency is 2.02 eV in the ab plane and 2.31 along c, with a root mean square of 2.12. On their own k-mesh, these sums have 1.05 states per eV and atom at the Fermi level.", "The resistivity times λ is 29.3 × 10⁻¹⁶ Ω m² in the ab plane and 23.8 along c, with a harmonic mean of 27.2."]}, "run_times": {"this_property": ["r²SCAN single point with band energies, 5 runs (10 atoms, 320 k-points, spin-polarised): from 33 s (bands at 140 k-points) to 1.7 min (bands at 320 k-points) on 16 vCPUs, summing to 5.6 min.", "BoltzTraP2, band interpolation and Boltzmann transport, 3 runs (10 atoms, 20 bands): from 4 s (56 irreducible k-points) to 4 s (322 irreducible k-points) on 4 vCPUs (Intel Xeon), summing to 12 s.", "Together these used 91 vCPU-minutes."]}}